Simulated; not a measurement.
{"formula": "NdAlO3", "space_group": "R-3c", "property": "the electronic and static permittivities, Born charges and optical vibrations at Γ", "method": {"name": "the dielectric response, starting from the crystal as relaxed in revPBE+D3", "program": "our DFT code", "run_in": "revPBE+D3", "as_run": ["Our DFT code calculated the response to a field and the vibrations at Γ by perturbation theory in revPBE+D3, for the relaxed crystal."], "by_quantity": ["birefringence: revPBE+D3, of the electrons alone, at long wavelengths; in size", "refractive index: revPBE+D3, of the electrons alone, at long wavelengths"], "in_general": "Perturbation theory gives the electronic permittivity and, except in most magnets, the Born charges. Where it can't take the ground state's functional, another stands in. Harmonic vibrations give the ions' part. Against measurements, r²SCAN's electronic permittivity was typically 5% off (HSE06's 2%), at worst 31% high or 66% low, and the top frequency 3%. Across 120 crystals, r²SCAN's static permittivity was typically 4% off below 20, and 21% above. Our DFT code gives the electrons' response and force constants. A repeat uses VASP. Our own scripts take slopes where runs give only forces or Berry phases, impose symmetry and sum rules, find the modes, and apply Gonze and Lee's formulas.", "caveats": ["Our PAW files hold the 4f electrons of Nd in the core, as those of a trivalent ion, so its 4f moments and levels are left out unless a method treats that shell by name."]}, "notes": ["Our DFT code calculated the response to a field and the vibrations at Γ by perturbation theory in revPBE+D3, for the relaxed crystal."], "values": {"electronic_permittivity": 4.55, "static_permittivity": 24.0, "refractive_index": 2.132, "birefringence": 0.031, "lowest_optical_vibration_at_Γ_in_cm⁻¹": 52, "highest_vibration_at_Γ_without_the_longitudinal_shift_in_cm⁻¹": 762, "highest_vibration_at_Γ_with_the_longitudinal_shift_in_cm⁻¹": 762}, "structure": {"cell": {"a": 5.346, "c": 12.914}, "sites": [["Nd", "6a", 0, 0, 0.25], ["Al", "6b", 0, 0, 0], ["O", "18e", 0.4482, 0, 0.25]], "relaxed_in": "revPBE+D3", "starting_structure": "a calculated one from the Materials Project"}, "notes_on_the_results": {"notes": ["Electronic permittivity ε∞, with the ions held: 4.59 in the plane of a and b and 4.46 along c, with a mean of 4.55. Well below the gap and above the vibrations, the mean gives a refractive index of 2.132, and the birefringence is 0.031, with the lower index for a field along c.", "Born charges in e, as means over directions: Nd +4.24, Al +2.95, O −2.40.", "Static permittivity, with the ions free and the cell held: 20.0 in the plane of a and b and 32.0 along c, with a mean of 24.0. Of the 19.4 that the ions add to the mean, 7.80 comes from the vibration at 147 cm⁻¹ (kinetic energy 55% O, 33% Nd and 12% Al), 6.65 from that at 199 cm⁻¹ (54% O, 30% Nd and 16% Al) and 3.26 from that at 427 cm⁻¹ (57% Al and 43% O). The polar vibrations' mean frequency, weighted by what each adds and taken over inverse squares, is 187 cm⁻¹.", "Optical vibrations at Γ, without the longitudinal shift, run from 52 to 762 cm⁻¹, and number 27. The lowest one's kinetic energy is 82% O and 18% Nd, and the highest one's 100% O. With the field that a long polar wave brings, the polar vibrations reach 744 cm⁻¹ at most, so the highest frequency is still the 762 of one that isn't polar."]}, "run_times": {"this_calculation": ["Our DFT code, revPBE+D3 DFPT Γ-point phonons, permittivity and Born charges with their ground state (10 atoms, 108 k-points, 144-point k-mesh for the field's response in a reduced basis): 81 s on 4 vCPUs (AMD EPYC)."]}}